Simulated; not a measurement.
{"material": "amorphous In₅₅Ga₄₅ oxide", "nominal_atomic_percent": {"Ga": 18.0, "In": 22.0, "O": 60.0}, "how_its_cells_were_made": "The learned potential PET-MAD-S 1.6 cooled 6 melts of about 100 atoms (starting temperature 3200 to 3600 K) at 70 to 220 K/ps, with its pressure corrected to DFT's, to 45% of their starting temperature, and then to 300 K in a few ps. VASP, in r²SCAN+rVV10 without spin, then relaxed each glass's atoms and volume at 0 K. Springs kept the hot anions from pairing. So fast a quench leaves more disorder than a real glass has, and the composition may really crystallise or unmix.", "cell": "Number 5 of 6. One cell's values scatter about the glass's.", "atoms_in_the_cell": {"Ga": 18, "In": 22, "O": 60}, "structure": {"method": "A learned potential's quench, last relaxed in r²SCAN+rVV10 by our DFT code.", "cubic_cell_side_angstrom": 10.768, "positions_angstrom": {"Ga": [[0.48, 7.39, 7.48], [9.22, 6.52, 2.74], [1.97, 9.53, 2.96], [6.61, 4.16, 8.05], [10.3, 0.42, 1.07], [8.13, 9.49, 0.07], [3.83, 4.07, 8.68], [9.5, 8.71, 5.32], [8.48, 5.87, 6.44], [6.02, 5.75, 3.4], [5.85, 7.43, 0.49], [9.21, 0.33, 3.59], [3.17, 3.11, 0.97], [4.75, 2.21, 6.2], [1.04, 2.47, 9.9], [3.02, 1.18, 8.39], [1.17, 6.52, 4.43], [8.89, 3.01, 10.38]], "In": [[5.98, 3.99, 0.8], [3.97, 1.06, 3.09], [3.4, 9.99, 10.61], [8.03, 3.7, 4.22], [0.45, 3.42, 2.67], [6.64, 0.06, 5.28], [0.9, 5.27, 10.12], [3.33, 7.44, 8.76], [8.66, 1.91, 6.91], [5.21, 6.52, 6.04], [0.39, 8.24, 0.25], [7.02, 8.73, 7.74], [3.56, 9.39, 6.05], [1.04, 0.81, 5.51], [0.45, 4.1, 6.58], [6.7, 0.93, 1.44], [6.28, 1.31, 8.84], [6.38, 8.7, 3.2], [2.94, 4.03, 4.4], [0.39, 10.29, 8.46], [3.13, 6.41, 2.1], [8.58, 6.33, 9.99]], "O": [[6.68, 5.86, 0.09], [4.38, 5.66, 4.31], [7.78, 5.55, 8.14], [8.16, 1.56, 4.69], [6.5, 4.09, 2.88], [10.25, 7.33, 4.16], [9.92, 9.86, 10.28], [7.67, 8.18, 9.57], [0.7, 9.83, 1.67], [1.25, 3.6, 0.67], [8.62, 10.66, 1.8], [8.08, 9.61, 4.34], [5.11, 7.06, 2.22], [10.34, 6.06, 6.6], [5.91, 0.14, 3.25], [6.41, 2.59, 6.91], [3.39, 2.7, 7.34], [4.03, 4.71, 1.18], [9.41, 7.32, 1.08], [5.27, 8.54, 4.99], [1.68, 0.73, 9.65], [4.45, 2.62, 4.5], [9.55, 4.69, 3.11], [2.73, 5.5, 9.03], [4.45, 0.28, 9.11], [3.42, 10.11, 1.87], [4.82, 1.98, 1.27], [7.41, 0.01, 7.31], [3.03, 2.79, 9.86], [9.11, 3.82, 6.07], [5.0, 5.02, 7.48], [1.92, 5.37, 5.71], [8.03, 2.71, 8.76], [2.51, 2.54, 2.64], [1.63, 5.19, 3.12], [10.39, 8.95, 7.02], [2.25, 7.82, 3.58], [5.0, 8.08, 7.52], [2.26, 7.81, 6.94], [1.1, 2.83, 4.99], [7.63, 2.71, 0.89], [5.55, 3.4, 9.44], [7.5, 6.89, 3.25], [6.99, 5.34, 5.38], [10.2, 1.74, 10.54], [2.61, 10.58, 4.37], [4.83, 0.37, 6.19], [10.67, 6.97, 9.22], [8.1, 7.74, 6.28], [2.23, 10.77, 7.12], [4.4, 8.11, 10.4], [1.89, 8.92, 9.54], [10.53, 10.21, 4.56], [10.36, 1.54, 2.66], [10.53, 1.15, 7.2], [0.58, 3.69, 8.6], [6.73, 8.91, 1.18], [1.69, 6.72, 0.68], [9.61, 4.66, 10.61], [7.11, 0.19, 10.31]]}}, "density": {"method": "The volume that VASP's r²SCAN+rVV10 gave after the learned potential's quench.", "known_error": "It was 4% from the measured density (root mean square) in 45 oxide glasses and dense films.", "g_per_cm3": 6.31}, "thermal_conductivity": {"method": "Calculated by the harmonic theory of Allen and Feldman, in r²SCAN+rVV10 without spin, by our plane-wave PAW DFT code. That relaxed the cell's atoms again at its volume, to 0.003 eV/Å, and found its force constants by perturbation theory, at 500 eV and Γ. They were interpolated to 4×4×4 wavevectors, with the long-ranged forces of the Born charges. A mode's diffusivity sums its couplings to the others by the heat flux, and we gave that sum's delta function a Gaussian's standard deviation of 1 meV, which is four spacings of the lower half of the modes. The modes have Bose–Einstein statistics, and the structure is frozen at every temperature. Anharmonicity, the long free paths of sound waves, any electrons' heat and a film's interfaces are left out.", "known_error": "It usually reads low, and it failed its check on films. For about 55 bulk oxide glasses at room temperature, it gave a median 0.8 of the measured value, and 0.65 to 1.1 for eight in ten. About a quarter of those were measured as diffusivities, which we multiplied by our own heat capacities. For 19 oxide and nitride films the median was 0.8 too, but that range was 0.5 to 1.6, and it predicted the changes between one laboratory's films no better than assuming none. In–Zn and In–Ga–Zn oxides read 0.45 to 0.75, and no oxide of Hf or Zr could be checked. Other temperatures are nearly unchecked, and the cold values can be much lower still, as Si₃N₄'s was at 100 K.", "at_300_k_w_per_m_k": 0.803, "along_x_y_and_z_at_300_k_w_per_m_k": [0.79, 0.867, 0.751], "by_temperature_w_per_m_k": {"100 K": 0.447, "150 K": 0.59, "200 K": 0.688, "250 K": 0.756, "300 K": 0.803, "400 K": 0.86, "500 K": 0.892, "600 K": 0.911}}, "dielectric_response": {"method": "Perturbation theory in r²SCAN+rVV10 by our DFT code, on a shifted 2×2×2 mesh, with the ions' part from the harmonic modes at Γ. One soft mode can dominate that part in a cell.", "known_error": "These weren't themselves checked against measurements. In 356 oxide cells both constants were a median 2% above those of a method in VASP, whose static constant erred by about 25% against measured oxides. That one was 1.6 to 1.8 times too high for five of nine films with much La or Zr, and only 0.4 to 0.6 of the four highest measured constants, those of Nb₂O₅, SrTa₂O₆, LaLuO₃ and a bismuth borate.", "electronic_dielectric_constant": 4.17, "static_dielectric_constant": 14.2, "mean_born_charges_e": {"Ga": 2.99, "In": 3.28, "O": -2.1}}, "notes_on_the_results": {"remarks": ["1 of the 6 melts showed Bragg peaks at first, and ended amorphous only when cooled again, faster."]}, "run_times": ["r²SCAN+rVV10 relaxation, perturbation theory with a field and Allen–Feldman sums in our DFT code (100 atoms): 537 s on 16 vCPUs (AMD EPYC)."]}